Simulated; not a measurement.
{"title": "On bare MgO(100), TiF₄ converts the oxide: one Mg atom leaves with F ligands, and the rest of the reagent stays", "sort": "conversion", "process": "A model of a step in thermal atomic layer etching. Materials and reagents are varied systematically, so this pair needn't be a known or workable etch.", "surface": "bare MgO(100). The reacting atom is one of the top Mg atoms, chosen for its low coordination. It starts with 5 O as neighbours.", "notation": "Each energy is that of its equation's right side less the left, so it's negative where energy is released. What isn't in square brackets is a gas.", "series": [{"series": "On oxides, TiF₄ converts the oxide: a metal atom leaves with F ligands, and the rest of the reagent stays", "what_changes": "the surface", "here": "bare MgO(100)"}, {"series": "On the (100) face of a rock-salt oxide, TiF₄ converts the oxide: a metal atom leaves with F ligands, and the rest of the reagent stays", "what_changes": "the compound", "here": "MgO"}, {"series": "On bare MgO(100), a reagent converts the oxide: one Mg atom leaves with F ligands, and the rest of the reagent stays", "what_changes": "the reagent", "here": "TiF₄"}], "method": {"slab": "The slab was cut from the bulk crystal, with 3 planes, of which the lowest is held. Its back is bare and relaxed. For this record DFT relaxed all but the 32 held atoms of the slab's 96 (Mg₄₈O₄₈), in a periodic cell of 11.87 by 11.87 Å at 90° (1.41 nm²) that is 25 Å high.", "dft": "Plane-wave PAW DFT in our DFT code, with a cutoff of 570 eV (around which the plane waves fade out), the Γ point alone, Gaussian smearing of 0.02 eV and a dipole correction. Each gas is one molecule in a box, at the same cutoff. Structures were converged on r²SCAN+rVV10's own forces, to 0.03 eV/Å unless a doubt says otherwise, by our optimiser, in which a learned potential only chooses the next point. Each energy is then a single point with a search for lower electronic states, magnetic ones included. The values in HSE06-D3(BJ), rev-vdW-DF2, RPBE and ωB97M-V are such single points on r²SCAN+rVV10's structures, and not those methods' own minima or saddles. RPBE has no dispersion term, so can put a state that dispersion binds, as it does a large adsorbed molecule, far too high.", "search": "Each changed surface was searched with the potential PET-MAD-S 1.6, learned from r²SCAN without spin, with D3(BJ) added, in 432 relaxations from random starts, short hot dynamics, ligands placed anew and hops of anions. Only forms in which every ligand is whole and bonded to some metal atom or the new centre, and no other metal atom has moved by over 1.6 Å, were counted. Those counts include a deeper search, from new starts and with more moves of anions, for the surface with 1 Ti in place of its Mg atom, and 2 F adsorbed. Molecules' shapes and spins were searched with the learned potential OrbMol-v2. DFT relaxed the lowest one or few of each, and its own lowest is given. A lower form may exist."}, "known_errors": ["This sort of step hasn't been checked against measurements on surfaces.", "A search with twice the effort and another seed led DFT to a form of one of the changed surfaces over 0.1 eV lower in 11 of 46 repeated cases (by up to 1.33 eV). Those repeats were made without any deeper search. On halides, slabs with 1.5 to 2.1 times the atoms changed 12 cases' energies by 0.076 eV on average (2.1% of their mean size), and by at most 0.22. VASP, on the same structures and where it found the same total moments, changed 26 cases' energies by 0.035 eV on average (1.3% of their mean size), and by at most 0.18. A finer k-mesh changed 24 cases' energies by 0.007 eV on average (0.2% of their mean size), and by at most 0.08.", "With two or more ligands on the atom, one search alone can miss a far lower form. ", "Molecules and crystals passed our check of the changes between like cases, against measured or tabulated enthalpies, which include the vibrations that these energies lack. r²SCAN+rVV10's mean errors, with their shares of the enthalpies' mean size, were 0.17 eV (5%) for 19 sublimations of halides, 0.10 eV (9%) for 13 gaseous dimers and adducts, 0.31 eV (33%) for 9 gas reactions that each exchange two to four F for Cl (half of it from InF₃ alone) and 0.33 eV (35%) for 4 reactions that form gaseous acetylacetonates. In the first two groups its values mostly lie above the enthalpies. On r²SCAN+rVV10's structures the four shares were 4, 8, 50 and 52% in HSE06-D3(BJ); 11, 10, 39 and 46% in rev-vdW-DF2; 43, 42, 41 and 53% in RPBE; 4, 5, 35 and 24% in ωB97M-V.", "Energies are electronic ones, extrapolated to no smearing, with no zero-point, thermal or entropy terms and no spin–orbit coupling. They hold for this slab and coverage, and the slab's size wasn't varied for this case.", "These are differences between minima. No barrier was calculated, nor any decomposition of the ligands, and each gas is the one written molecule, though some would condense or form larger ones.", "A conversion counts from the free reagent and the bare surface, so it includes the binding of all that stays. The merely adsorbed reagent may lie far lower, so a negative value doesn't show that the oxide is etched."], "values": [{"quantity": "energy of the conversion", "definition": "[the starting surface] + TiF₄ → [the surface with 1 Ti in place of its Mg atom, and 2 F adsorbed] + MgF₂", "eV": {"r²SCAN+rVV10": 1.01, "HSE06-D3(BJ)": 0.92, "rev-vdW-DF2": 0.97, "RPBE": 1.35, "ωB97M-V": 0.95}, "agreement": "The 4 methods with dispersion agree on the sign, and span 0.09 eV, or 9% of r²SCAN+rVV10's value. RPBE, without dispersion, has the same sign as r²SCAN+rVV10."}], "states": {"about": "All of these are r²SCAN+rVV10's, unless a key names another method. An atom's number is its place in the cell, and a bonded neighbour is any atom within about 1.3 times the sum of the covalent radii. A slab's gap and edges are those of the whole thin slab at its k-points, surface states and underside included, so they aren't the material's own. Where a molecule has no bound empty level, its LUMO is a state of its box. The dipole is the whole cell's, and is positive where its positive end is on top. Numbers differ from state to state. Positions are those of the reacting atom, its ligands and their bonded neighbours, or of the atoms around a vacancy, with the vacuum along +z.", "each": [{"state": "the starting surface", "formula": "Mg₄₈O₄₈", "bonded_neighbours_Å": {"Mg74": "O58 2.08, O90 2.10, O89 2.10, O85 2.10, O86 2.10"}, "bonds_that_tie_it_to_the_surface_Å": {"Mg74": [2.08, 2.1, 2.1, 2.1, 2.1]}, "bader_charges_e": {"Mg74": 1.74}, "gap_eV": {"r²SCAN+rVV10": 4.09, "HSE06-D3(BJ)": 4.89}, "band_edges_from_the_vacuum_eV": {"r²SCAN+rVV10": {"highest_filled": -5.45, "lowest_empty": -1.36}, "HSE06-D3(BJ)": {"highest_filled": -6.1, "lowest_empty": -1.22}}, "dipole_e_Å": 0.0, "positions_Å": "O58 5.91 2.96 8.12; Mg74 5.91 2.96 10.20; O85 4.43 1.48 10.24; O86 4.43 4.44 10.24; O89 7.40 1.48 10.24; O90 7.40 4.44 10.24"}, {"state": "TiF₄", "formula": "TiF₄", "bonded_neighbours_Å": {"Ti1": "F4 1.75, F5 1.75, F3 1.75, F2 1.75"}, "bader_charges_e": {"Ti1": 2.42, "F5": -0.61}}, {"state": "the surface with 1 Ti in place of its Mg atom, and 2 F adsorbed", "formula": "Mg₄₇TiO₄₈F₂", "other_starts_relaxed_by_dft_lie_higher_by_eV": [0.04, 0.13, 0.19], "bonded_neighbours_Å": {"Ti96": "F98 1.80, O85 1.87, O89 1.98, O84 2.04, O88 2.06, O58 2.23"}, "bonds_that_tie_it_to_the_surface_Å": {"Ti96": [1.87, 1.98, 2.04, 2.06, 2.23]}, "ligands'_bonds_to_metal_atoms_Å": ["F: F97–Mg71 1.98, F97–Mg74 2.06", "F: F98–Ti96 1.80"], "bader_charges_e": {"Ti96": 2.35, "F97": -0.91, "F98": -0.67, "sum over the ligands": -1.58}, "gap_eV": {"r²SCAN+rVV10": 3.57, "HSE06-D3(BJ)": 4.91}, "band_edges_from_the_vacuum_eV": {"r²SCAN+rVV10": {"highest_filled": -6.14, "lowest_empty": -2.57}, "HSE06-D3(BJ)": {"highest_filled": -6.95, "lowest_empty": -2.04}}, "dipole_e_Å": -0.68, "positions_Å": "O58 5.94 2.94 8.15; Mg71 2.97 6.01 10.49; Mg74 5.74 6.01 10.52; O84 4.50 1.51 10.19; O85 4.55 4.22 10.10; O88 7.36 1.51 10.18; O89 7.33 4.34 10.24; Ti96 5.91 2.97 10.38; F97 4.28 5.85 11.97; F98 5.92 2.88 12.18"}, {"state": "MgF₂", "formula": "MgF₂", "bonded_neighbours_Å": {"Mg1": "F3 1.74, F2 1.74"}, "bader_charges_e": {"Mg1": 1.78, "F2": -0.89, "F3": -0.89}, "homo_lumo_gap_eV": {"r²SCAN+rVV10": 6.81, "HSE06-D3(BJ)": 7.77}, "positions_Å": "Mg1 8.01 8.00 8.00; F2 9.69 8.26 8.36; F3 6.32 7.74 7.64"}]}, "run_times": ["r²SCAN+rVV10 relaxation in our DFT code, with the learned potential PET-MAD choosing the steps, 5 runs (96 to 98 atoms): 31 to 172 s each on 16 vCPUs (AMD EPYC, Intel Xeon).", "r²SCAN+rVV10 single point in our DFT code, with a search for lower electronic states, 5 runs (96 to 98 atoms): 44 to 110 s each on 16 vCPUs (AMD EPYC, Intel Xeon).", "search for low forms with the learned potential PET-MAD and D3(BJ), 4 runs (97 to 98 atoms): 998 to 2,011 s each on 16 vCPUs (AMD EPYC).", "search for low forms with the learned potential PET-MAD and D3(BJ) (96 atoms): 1,757 s on 32 vCPUs (AMD EPYC).", "rev-vdW-DF2 single point in our DFT code, with a search for lower electronic states, 2 runs (96 to 98 atoms): 24 to 47 s each on 16 vCPUs (AMD EPYC).", "RPBE single point in our DFT code, with a search for lower electronic states, 2 runs (96 to 98 atoms): 19 to 23 s each on 16 vCPUs (AMD EPYC).", "HSE06-D3(BJ) single point in our DFT code, with a search for lower electronic states (96 atoms): 13 s on one H100.", "ωB97M-V single point in our DFT code, with a search for lower electronic states (96 atoms): 21 s on one H200.", "search for a molecule's low forms with the learned potential OrbMol-v2, 2 runs (3 to 5 atoms): 13 to 19 s each on 8 vCPUs (AMD EPYC, Intel Xeon).", "r²SCAN+rVV10 relaxation of a molecule in our DFT code, with the learned potential OrbMol-v2 choosing the steps, 2 runs (3 to 5 atoms): 17 to 35 s each on 16 vCPUs (AMD EPYC).", "r²SCAN+rVV10 single point of a molecule in our DFT code, with a search for lower electronic states, 2 runs (3 to 5 atoms): 31 to 60 s each on 8 vCPUs (AMD EPYC).", "rev-vdW-DF2 single point of a molecule in our DFT code, with a search for lower electronic states, 2 runs (3 to 5 atoms): 17 to 32 s each on 8 vCPUs (AMD EPYC).", "RPBE single point of a molecule in our DFT code, with a search for lower electronic states, 2 runs (3 to 5 atoms): 12 to 19 s each on 8 vCPUs (AMD EPYC).", "HSE06-D3(BJ) single point of a molecule in our DFT code, with a search for lower electronic states (5 atoms): 11 s on one H200.", "ωB97M-V single point of a molecule in our DFT code, with a search for lower electronic states (5 atoms): 10 s on one H200.", "HSE06-D3(BJ) single point in our DFT code, with a search for lower electronic states (98 atoms): 531 s on 16 vCPUs (AMD EPYC).", "ωB97M-V single point in our DFT code, with a search for lower electronic states (98 atoms): 783 s on 16 vCPUs (Intel Xeon).", "HSE06-D3(BJ) single point of a molecule in our DFT code, with a search for lower electronic states (3 atoms): 21 s on 8 vCPUs (AMD EPYC).", "ωB97M-V single point of a molecule in our DFT code, with a search for lower electronic states (3 atoms): 62 s on 8 vCPUs (AMD EPYC)."]}